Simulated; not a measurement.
{"formula": "Cs4Pa3US12", "space_group": "Im-3m", "property": "Bader charges", "method": {"name": "r²SCAN+rVV10, with Bader's analysis of the density", "program": "our DFT code", "known_error": "In our tests on over 100 crystals, our DFT code's and VASP's mean charges of an element differed by 0.01 e in the median, and by about 0.3 e at most, in perchlorates, where our DFT code's match a calculation with all the electrons."}, "notes": ["A Bader charge is not an oxidation state: in a salt it's usually smaller, and in an alloy it also counts how the atoms share the space.", "Our own script averages the atoms' charges, and gives any maximum of the density on a bond between two like atoms of a non-metal or metalloid to those atoms.", "The values leave out spin–orbit coupling.", "The remaining notes are on the crystal's structure and ground state.", "Few compounds of Pa have been made, so a missing competing phase is likelier than usual.", "A partly filled 5f shell has several states in r²SCAN, and a calculation can end in one that is up to 0.1 eV per atom above the lowest, with another gap and another ranking of the magnetic orders.", "The ground state's moments on uranium are the spins alone, without the orbital moments that spin–orbit coupling brings. The real moments on uranium, and their order, may be quite different, or they may vanish.", "r²SCAN puts the filled 5f levels of uranium too high and the empty ones too low, so the real gap may be much wider than r²SCAN's.", "With spin–orbit coupling a gap in r²SCAN+rVV10 is usually too narrow, so it needn't be nearer the real one than the gap without.", "r²SCAN+rVV10 can choose the wrong magnetic order, or give one to a crystal that really has none."], "caution": "The crystal's structure or ground state is in some doubt; see the notes after the results.", "structure": {"cell": {"a": 10.511}, "sites": [["Cs", "8c", 0.25, 0.25, 0.25], ["Pa", "6b", 0, 0.5, 0.5], ["U", "2a", 0, 0, 0], ["S", "12d", 0.25, 0, 0.5], ["S", "12e", 0.2491, 0, 0]], "relaxed_in": "r²SCAN+rVV10", "starting_structure": "a calculated one from the Alexandria database"}, "values": {"mean_charges_e": {"Cs": 0.82, "Pa": 2.35, "U": 2.19, "S": -1.04}, "mean_basin_volumes_Å3": {"Cs": 34.9, "Pa": 18.7, "U": 18.5, "S": 30.5}}, "ground_state": {"method": "r²SCAN+rVV10", "program": "our DFT code", "energy_above_hull_meV_per_atom": 0, "magnetic_order": "antiferromagnetic"}, "notes_on_the_results": {"notes": ["The remaining notes are on the crystal's structure and ground state.", "The ground state's band edges weren't searched for again with spin–orbit coupling, so its gap with that may be too wide."]}, "run_times": {"this_property": ["Our DFT code, r²SCAN+rVV10 single point with Bader charges (40 atoms, 32 k-points, spin-polarised): 2.0 min on 16 vCPUs (AMD EPYC)."]}}